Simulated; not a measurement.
{"formula": "NaYSnCl6", "space_group": "P-31c", "property": "effective masses", "method": {"name": "r²SCAN+rVV10 without spin–orbit coupling or phonons, as the bare bands' conductivity masses, averaged over each edge's carriers at 300 K", "program": "The DFT code and BoltzTraP2 26.3.1", "known_error": "In our tests against HSE06 with spin–orbit coupling, r²SCAN's mean masses were 8% off for the electrons of 12 semiconductors and 13% off for the holes of nine, which were mostly too light."}, "notes": ["A carrier's mass is the harmonic mean over directions.", "The distance to the next band is the least at one k-point, among the states within 0.1 eV of the edge.", "Spin–orbit coupling on its heavy atoms can change the masses markedly.", "The remaining notes are on the crystal's structure and ground state.", "The gap of a halide in r²SCAN+rVV10 is typically 25 to 35% too narrow, by our tests."], "structure": {"cell": {"a": 6.87, "c": 12.113}, "sites": [["Na", "2c", "1/3", "2/3", 0.25], ["Y", "2d", "2/3", "1/3", 0.25], ["Sn", "2b", 0, 0, 0], ["Cl", "12i", 0.012, 0.3539, 0.6269]], "relaxed_in": "r²SCAN+rVV10", "starting_structure": "a calculated one from the Alexandria database"}, "values": {"electron_mass_mₑ": 1.3, "electron_masses_by_direction_mₑ": {"in the ab plane": 1.6, "along c": 0.93}, "electron_density_of_states_mass_mₑ": 2.6, "effective_density_of_conduction_states_at_300_K_per_cm3": 1e+20, "conduction_bottom_at": "M", "distance_to_the_next_conduction_band_eV": 0.16, "hole_mass_mₑ": 0.77, "hole_masses_by_direction_mₑ": {"in the ab plane": 0.77, "along c": 0.76}, "hole_density_of_states_mass_mₑ": 0.73, "effective_density_of_valence_states_at_300_K_per_cm3": 1.6e+19, "valence_top_at": "Γ", "distance_to_the_next_valence_band_eV": 0.5}, "ground_state": {"method": "r²SCAN+rVV10", "program": "dft", "energy_above_hull_meV_per_atom": 31, "magnetic_order": "none"}, "run_times": {"this_property": ["r²SCAN+rVV10 single point with band energies, 5 runs (18 atoms, 32 k-points): from 12 s (bands at 24 k-points) to 52 s (bands at 320 k-points) on 16 vCPUs (Intel Xeon), summing to 2.5 min.", "BoltzTraP2, band interpolation and Boltzmann transport (18 atoms, 8 bands, 284 irreducible k-points): 3 s on 4 vCPUs (AMD EPYC).", "Together these used 40 vCPU-minutes."]}}